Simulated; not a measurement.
{"formula": "Ti2AlC", "space_group": "P6_3/mmc", "property": "dilute substitutional solute", "of": {"solute": "Ir"}, "method": {"name": "r²SCAN supercell, relaxed in a fixed cell and corrected for its strain", "program": "dft", "known_error": "In pure non-magnetic metals, plain r²SCAN missed 22 measured heats of solution by 0.13 eV on average and up to 0.5, 32 changes of volume by 0.6 Å³ and up to 3.8, with transition metals' the worst, and 18 bindings with a vacancy by 0.07 eV and up to 0.2, and all three heats at saturation were 0.3 to 0.7 eV too high; no compound was checked."}, "notes": ["One atom of Ir took the place of one of Al or Ti or C in a supercell of 96 atoms that repeats every 10.6 Å, and the atoms were relaxed in the fixed cell. Each of three unlike sites was calculated."], "structure": {"cell": {"a": 3.055, "c": 13.717}, "sites": [["Ti", "4f", "1/3", "2/3", 0.5834], ["Al", "2c", "1/3", "2/3", 0.25], ["C", "2a", 0, 0, 0]], "relaxed_in": "r²SCAN", "starting_structure": "a calculated one from the Materials Project"}, "values": {"replaces": "Al", "heat_of_solution_from_its_element_eV": -0.47, "chemical_potential_of_the_replaced_atom_for_that_heat_from_its_element_eV": -0.83, "heat_of_solution_at_saturation_eV": 1.76, "change_of_volume_Å3_per_solute_atom": -5.0, "strongest_binding_with_a_neighbouring_vacancy_that_is_not_rare_at_that_chemical_potential_eV": 0.27, "that_vacancy_is_of": "C"}, "ground_state": {"method": "r²SCAN", "program": "dft", "energy_above_hull_meV_per_atom": 0, "magnetic_order": "none"}, "notes_on_the_results": {"notes": ["Its heat of solution on Al is −0.47 eV, counted from fcc Ir (space group Fm-3m), so dissolving it gives off heat. That is for the growth of the host that favours the solute most, with a chemical potential, counted from the element at 0 K, of −0.83 eV for Al, in equilibrium with solid Ti₃C₂ from Alexandria and solid Ti₃AlC from the Materials Project. The heat would be 0.53 eV on Ti and 3.18 eV on C, in the growth that favours each. So those differences needn't be site preferences. The Ir prefers the site of Al to that of Ti by 1.50 eV where the host is grown poorest in Al, the site of Al to that of Ti by 0.54 eV where it is poorest in Ti, and the site of Al to that of Ti by 1.40 eV where it is poorest in C. At saturation the heat on Al is 1.76 eV, with chemical potentials, counted from the elements at 0 K, of −2.18 eV for Ir and −0.78 eV for Al, in equilibrium with solid Ti₃IrAl₂C (structure by analogy) and solid Ti₃C₂ from Alexandria. That heat depends on how stable solid Ti₃IrAl₂C and solid Ti₃C₂ really are, for which only a predicted structure was used. The higher the heat at saturation, the less dissolves.", "With the Ir on Al, relaxing moves the nearest atoms: 6 Ti by 0.04 Å inwards; 6 Al by 0.11 Å inwards. The Ir stays on the site, and as nearest neighbours has 6 Ti at 2.85 Å and 6 Al at 2.94 Å. By the cell's stress and the host's bulk modulus, each atom of Ir would shrink the crystal by 5.0 Å³, or 36% of a mean atom's volume. The Ir has next to no moment.", "On Ti the Ir would change the volume by −7.3 Å³, and has 3 C at 2.17 Å. On C it would change the volume by +11.7 Å³, ends 0.74 Å off the site, and has 6 Ti at 2.30 to 2.72 Å and 2 C at 2.36 Å.", "Its binding energy with a vacancy of C at 3.86 Å is 0.27 eV, so they attract. There the Ir, which is on Al, moves 0.35 Å towards the empty site. With other neighbours it is 0.23 eV for Ti at 2.89 Å and 0.20 eV for Al at 3.06 Å. Each is counted from the solute and the vacancy in cells of their own, with every cell corrected for its strain. A lone vacancy takes 1.30 eV on C, 2.21 eV on Al and 5.34 eV on Ti, in the growth for which the heat of solution is given. The vacancies' order may differ at other chemical potentials. No other form of a vacancy was sought, such as one in which another element's atom has moved in or two neighbours have bonded, and that can be much cheaper. A kind that takes over 0.3 eV more than the cheapest is rare, and its binding doesn't count.", "No site between the atoms was calculated. Each cell without a vacancy was relaxed again after the Ir had been pushed 0.3 Å off its place, so that no symmetry could hold it. That lowered the cell's energy by 0.83 eV for the lone Ir on C, and the results above are for that form. The cells with a vacancy kept their starting symmetry. A lower form may still have been missed. Zero-point motion and the entropy of vibrations are left out."]}, "run_times": {"this_property": ["Choice of a supercell: 2 s on 16 vCPUs (Intel Xeon).", "r²SCAN single point, 4 runs: from 13 s (8 atoms, 2,160 k-points) to 5.7 min (95 atoms, 18 k-points, spin-polarised) on 4 vCPUs, summing to 6.4 min.", "r²SCAN single point, 22 runs: from 62 s (96 atoms, 18 k-points, spin-polarised) to 7.9 min (95 atoms, 180 k-points) on 16 vCPUs, summing to 86 min.", "r²SCAN relaxation in a fixed cell, 22 runs (18 k-points): from 33 s (96 atoms, 4 steps) to 13 min (96 atoms, 11 steps) on 16 vCPUs, summing to 65 min.", "Together these used 41 vCPU-hours.", "Its runs, timed or not, include those on the perfect crystal, but not any shared ones behind its elements' energies and its competing phases."]}}